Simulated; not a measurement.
{"formula": "Ca3Pu2TaN6", "space_group": "C2/m", "property": "orbital make-up of the electronic states", "method": {"name": "r²SCAN, with Löwdin's projections of the states", "program": "our DFT code", "known_error": "In our tests on 61 crystals, our DFT code and VASP agreed within 0.05 eV on a centre and 1 point on a share nine times in ten, but another choice of orbitals often changes a share by 10 to 60% of itself, and typically moves a centre by 0.1 eV, or by 0.3 for an early metal's d and 0.7 for a metal's p."}, "notes": ["Our DFT code projects the states on free atoms' orbitals, made orthogonal by Löwdin's method, and our own script averages over energy, so counts and shares are approximate.", "A shell's centre is the mean energy of the middle 80% of its filled states, over all its element's atoms, and its marks are the means around their 10% and 90% points. Its count includes its share of the bonds, so a formally empty shell has one too.", "What a shell has below the lowest energy that is counted, as in the 2s bands of N, O and F, is left out, so its count can be short.", "Energies are from the Fermi level, and states are counted down to −12 eV. A shell may have gaps between its marks, so its centre is a mean and needn't be a level. Weight in a distant band can pull a mark far out, and the centre too.", "In reality the 5f states of Pu are much changed by spin–orbit coupling and by correlation, which are left out, so their figures are only a rough guide.", "Densities of states are of both spins, and are converged to about 5%, except beside narrow peaks and in dips. Those at the Fermi level are averaged over about 0.1 eV, so beside a steep edge they take in its tail.", "The rest of the states lies in shells that aren't named, such as most elements' outer s, or in no orbital, as between the atoms. Most metals' empty p shells aren't projected on, so their neighbours' counts and shares take in part of that weight.", "The empty d shell of Ca is projected on for the shares, and not for the counts.", "The d shells of Ca and Pu are wide enough to take in part of the neighbours' states, so their weight in the filled states and at the Fermi level can be too high.", "These states are calculated without spin–orbit coupling, which would split Ta 5d.", "The remaining notes are on the crystal's structure and ground state.", "A partly filled 5f shell has several states in r²SCAN, and a calculation can end in one that is up to 0.1 eV per atom above the lowest, with another gap and another ranking of the magnetic orders. In our tests, r²SCAN's volumes for metals with moments on plutonium ran from 6% too small to 10% too large.", "The ground state's moments on plutonium are the spins alone, without the orbital moments that spin–orbit coupling brings. The real moments on plutonium, and their order, may be quite different, and in many such metals they vanish.", "DFT can miss strong correlation in the 5f bands of plutonium, so the real states at the Fermi level may be quite different.", "r²SCAN can give a metal moments that are too large, or that the real one lacks, and can choose the wrong order."], "structure": {"cell": {"a": 5.912, "b": 10.2, "c": 5.93, "beta": 109.05}, "sites": [["Ca", "2a", 0, 0, 0], ["Ca", "4g", 0, 0.3373, 0], ["Pu", "4h", 0, 0.166, 0.5], ["Ta", "2d", 0, 0.5, 0.5], ["N", "4i", 0.2686, 0, 0.717], ["N", "8j", 0.2261, 0.346, 0.7146]], "relaxed_in": "r²SCAN", "starting_structure": "a calculated one from the Alexandria database"}, "values": {"filled_shells": {"Pu 6d": {"electrons_per_atom": 1.6, "centre_eV": -3.94, "lower_mark_eV": -5.4, "upper_mark_eV": -2.0}, "Pu 5f": {"electrons_per_atom": 5.1, "centre_eV": -1.48, "lower_mark_eV": -3.3, "upper_mark_eV": -0.5}, "Ta 5d": {"electrons_per_atom": 2.7, "centre_eV": -4.24, "lower_mark_eV": -5.2, "upper_mark_eV": -2.2}, "N 2p": {"electrons_per_atom": 4.2, "centre_eV": -3.47, "lower_mark_eV": -5.0, "upper_mark_eV": -2.1}}, "states_at_the_fermi_level_per_eV_per_atom": 0.34, "mean_states_per_eV_per_atom_in_ranges_from_the_fermi_level": {"−1.5 to 0 eV": 0.45, "−0.3 to 0 eV": 0.23, "0 to 0.3 eV": 0.42, "0 to 1.5 eV": 0.48}, "shares_at_the_fermi_level_percent": {"Pu 5f": 77, "Ca 3d": 7, "N 2p": 6, "Pu 6d": 5, "Ta 5d": 4, "the rest": 2}, "states_at_the_fermi_level_per_eV_per_atom_of_its_element": {"Ca 3d": 0.098, "Pu 6d": 0.093, "Pu 5f": 1.55, "Ta 5d": 0.15, "N 2p": 0.04}}, "ground_state": {"method": "r²SCAN", "program": "our DFT code", "energy_above_hull_meV_per_atom": 19, "magnetic_order": "ferromagnetic"}, "notes_on_the_results": {"notes": ["Within 1.5 eV of the Fermi level the density of states, per eV and atom and averaged over about 0.1 eV, is highest (1.03) at −1.20 eV. It stays above half of that from −1.38 to −0.93 eV. Within 1.5 eV of the Fermi level it is lowest (0.12) at −0.40 eV."]}, "run_times": {"this_property": ["Our DFT code, r²SCAN single point with density of states, 2 runs (12 atoms, 7×7×7 k-mesh, 2,352-point k-mesh for the density of states, spin-polarised): 2.1 to 5.3 min each on 16 vCPUs (Intel Xeon).", "Of these, the runs added for the analysis of the shells (methods run: r²SCAN) used 86 vCPU-minutes.", "Of these, the runs added for the analysis of the Fermi level (methods run: r²SCAN) used 34 vCPU-minutes.", "A calculation may also rest on runs that weren't added for it."]}}